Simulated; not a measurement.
{"formula": "Co2O3F", "space_group": "Cmcm", "property": "magnetic ground state among collinear orders", "method": {"name": "r²SCAN+U (U = 2.3 eV on Co)", "program": "dft", "known_error": "On oxides and halides with a U in our tests, it told rightly whether a magnet has a net moment or is an antiferromagnet in 158 of 184, missed measured ordered moments by 0.3 μB on average, and gave an order to 10 of 11 that really have none. Its competing phases and elements may have used any of our builds. Put on one zero, their energies agreed within 0.13 meV per atom in nine of ten, but about one magnetic run in fifty ended in another state."}, "notes": ["The moments are spins alone, and a site's is that within a sphere whose radius is about 0.4 of its atom's shortest bond.", "A label such as Co1 counts that element's sites, in the structure's order."], "caution": "Some of these results are doubtful; see the notes after them.", "structure": {"cell": {"a": 5.945, "b": 6.26, "c": 11.784}, "sites": [["Co", "4a", 0, 0, 0], ["Co", "4c", 0, 0.0047, 0.25], ["Co", "8f", 0, 0.473, 0.1241], ["O", "8e", 0.3057, 0, 0], ["O", "8f", 0, 0.1909, 0.1218], ["O", "8g", 0.197, 0.4774, 0.25], ["F", "8f", 0, 0.2243, 0.6286]], "relaxed_in": "r²SCAN+U (U = 2.3 eV on Co)", "starting_structure": "a calculated one from the Materials Project"}, "values": {"magnetic_order": "antiferromagnetic", "kind_of_order_is_decided_in_this_method": false, "net_moment_μB_per_formula_unit": 0.0, "site_moments_μB": {"Co1": [1.82, -1.82], "Co2": [1.73, -1.73], "Co3": [0.71, -0.71], "O1": [0.06, -0.06], "O2": [0.15, -0.15], "O3": [0.03, -0.03], "F": [0.04, -0.04]}, "list_of_orders": [{"order": "the ground state's order (spins opposed in none of the Co1–Co2 pairs at 2.94 Å, none of the Co3–Co3 pairs at 2.94 Å, 2/3 of the Co1–Co3 pairs at 3.32 Å, none at 3.61 Å, none of the Co2–Co3 pairs at 3.63 Å and none of the Co1–Co1 pairs at 5.88 Å)", "energy_meV_per_magnetic_atom": -2.9}, {"order": "parallel spins", "energy_meV_per_magnetic_atom": 0}, {"order": "spins opposed in none of the Co1–Co2 pairs at 2.94 Å, all of the Co3–Co3 pairs at 2.94 Å, 1/3 of the Co1–Co3 pairs at 3.32 Å, all at 3.61 Å, all of the Co2–Co3 pairs at 3.63 Å and none of the Co1–Co1 pairs at 5.88 Å", "energy_meV_per_magnetic_atom": 3.5}, {"order": "spins opposed in all of the Co1–Co2 pairs at 2.94 Å, all of the Co3–Co3 pairs at 2.94 Å, 2/3 of the Co1–Co3 pairs at 3.32 Å, none at 3.61 Å, all of the Co2–Co3 pairs at 3.63 Å and none of the Co1–Co1 pairs at 5.88 Å", "energy_meV_per_magnetic_atom": 16.0}]}, "ground_state": {"method": "r²SCAN+U", "program": "dft", "energy_above_hull_meV_per_atom": 188}, "notes_on_the_results": {"notes": ["By their coarse meshes of k-points, the list's energies can be several meV off.", "Another structure of this formula, one from the Materials Project in space group C2/m, lies 18 meV per atom below the crystal.", "The magnetic order is undecided, since the lowest states are too close to rank with confidence. One of them has a net moment of 0.9 μB per formula unit, and the values are for another. Spins are parallel out to 3.30 Å, and opposed in all of the Co1–Co3 pairs at 3.32 Å and in all of the Co2–Co3 pairs at 3.33 Å. The spins form alternating (100) layers, 3.0 Å apart.", "This is the lowest state found from 60 collinear starts. The list's distances and energies, per Co, are from rougher runs with fewer k-points, on the structure relaxed from parallel spins. With the two compared states relaxed and with the full k-points, this state lies 6.2 meV per Co below parallel spins. The list leaves out further states, from +5.2 up.", "The electrons with a U may settle in several states, and this is the lowest that a search found in this cell. A run that starts from free atoms' orbitals, with high parallel spins, ends instead in another metallic state with moments of 2.7 μB. That lies 71 meV per atom above the lowest state that a search of the orbitals finds, with both on a starting guess that a learned potential had relaxed and DFT hadn't.", "The crystal comes out as a metal with its U, which suits insulators: a U favours moments, and an order of charges or orbitals that would open a gap can be missed."]}}